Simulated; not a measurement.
{"formula": "Rb3(B12H12)I", "space_group": "R-3m", "property": "refractive index and optical absorption", "method": {"name": "r²SCAN by independent particles, moved to HSE06's gap, without excitons, local fields, phonons or spin–orbit coupling", "program": "dft", "known_error": "In our tests on 54 crystals with direct gaps over 1.2 eV, it missed the refractive index measured below the gap by 3% on average, while Abbe numbers were about a quarter too high, and absorption near the edge was often only half the measured."}, "notes": ["If p, d or f levels of I form a band edge, spin–orbit coupling mixes them, which can brighten a weak or forbidden transition, though not one that parity forbids.", "The onsets rest on HSE06's gap, which is too narrow in such halides, and leave out excitons, which lower a real edge and so take back part of that error. In our tests on five, that gap lay from 1.5 eV under the measured edge of absorption to 0.3 above it.", "The remaining notes are on the crystal's structure and ground state.", "The gap in r²SCAN is typically 20 to 30% too narrow, by our tests.", "With spin–orbit coupling a gap in r²SCAN is usually too narrow, so it needn't be nearer the real one than the gap without."], "caution": "Some of these results are doubtful; see the notes after them.", "values": {"refractive_index_at_long_wavelengths": 1.77, "electronic_permittivity": 3.14, "refractive_index_at_589_nm": 1.8, "refractive_index_at_589_nm_by_polarisation": {"across c": 1.8, "along c": 1.79}, "birefringence_at_long_wavelengths": 0.007, "birefringence_at_589_nm": 0.008, "abbe_number": 39, "onset_of_direct_absorption_at_1_per_μm_eV": 5.93, "onset_above_band_gap_eV": 0.14, "onset_of_direct_absorption_at_10_per_μm_eV": 6.81, "direct_absorption_at_589_nm_per_μm": 0, "efficiency_of_an_ideal_solar_cell_0.5_μm_thick_by_direct_absorption_percent": 0.0}, "structure": {"cell": {"a": 10.406, "c": 11.498}, "sites": [["Rb", "9d", 0.5, 0, 0.5], ["B", "18h", 0.0568, 0.9432, 0.3832], ["B", "18h", 0.0921, 0.9079, 0.5277], ["H", "18h", 0.0972, 0.9028, 0.3006], ["H", "18h", 0.1574, 0.8426, 0.5483], ["I", "3a", 0, 0, 0]], "relaxed_in": "r²SCAN", "starting_structure": "a calculated one from the Materials Project"}, "ground_state": {"method": "r²SCAN", "program": "dft", "energy_above_hull_meV_per_atom": 2, "magnetic_order": "none"}, "notes_on_the_results": {"notes": ["Every transition is moved up by 0.58 eV, which makes the least direct gap 5.80 eV, as in HSE06. That is also its band gap, to within 0.02 eV.", "The transition across r²SCAN's least direct gap, at Γ, is weak: its Kane energy 2|p|²/m is 0.68 eV, as a mean over polarisations (0.00 across c and 2.0 along c). The first transition at that point whose mean Kane energy is 1 eV or more lies 0.11 eV higher.", "The polarisations' onsets lie close together: their spread, from where one reaches 1 per μm to where all do, is 0.02 eV.", "Up to 13 eV, the mean ε₂, smoothed, has peaks of 9.3 at 8.1 eV, 4.3 at 9.2 eV and 5.1 at 10.2 eV.", "Spin–orbit coupling, which is left out, narrows the least direct gap by 0.26 eV, and may move the onsets by as much."]}, "run_times": {"this_property": ["HSE06 single point with band energies (28 atoms, 3×3×3 k-mesh, bands at 2 k-points): 53 s on 16 vCPUs (AMD EPYC).", "r²SCAN single point with independent-particle optics, 2 runs (28 atoms, 54 k-points): 9 s (1 k-point for the optics, 51 empty bands) and 4.7 min (80 empty bands) on 4 vCPUs (AMD EPYC).", "Together these used 33 vCPU-minutes."]}}